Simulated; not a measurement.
{"formula": "CaAgIn5", "space_group": "P4/mmm", "property": "optical response and colour of a metal", "method": {"name": "r²SCAN", "program": "dft", "known_error": "In our tests on 21 metals, its reflectance near 633 nm missed the measured one by 4 percentage points in the median, but by 19 to 28 in copper, TiN and AuAl₂, and in an earlier test by 38 in VN."}, "notes": ["The spectrum is that of independent particles, without local fields or spin–orbit coupling. The free electrons' damping isn't calculated, but taken as 0.1 eV. The transitions between bands are smeared by 0.1 eV, and their lifetimes, which would smooth peaks and dips, are left out.", "A reflectance is a flat surface's at normal incidence, and the colour is that of its mirror reflection in daylight. They and ε are means over polarisations. The film is free-standing and has that mean ε, and the sunlight is AM1.5G. The sphere is far smaller than the wavelength, and a value for a range is a mean over photon energy.", "The lowest plasmon is taken as the first energy at which ε₁ rises through zero with an ε₂ under 2, or under 5 if that zero is sharp. The strongest peak of energy loss can lie far higher. Over 8 eV ε₁ often grazes zero, so the plasmon can be many eV wide, and another zero could have counted. Its energy hasn't been tested against measurement."], "values": {"unscreened_plasma_energy_of_free_electrons_eV": 6.55, "least_unscreened_plasma_energy_over_polarisations_eV": 5.71, "polarisation_of_plasmon_and_onset": "across c", "lowest_plasmon_eV": 11.3, "interband_onset_eV": null, "reflectance_percent": {"450 nm": 70, "550 nm": 75, "633 nm": 78, "650 nm": 78}, "permittivity_at_633_nm": {"ε1": -22, "ε2": 19}, "interband_ε2": {"0.5 eV": 64, "0.75 eV": 53, "1 eV": 48, "1.25 eV": 41, "1.5 eV": 33, "2 eV": 17, "3 eV": 9.9, "5 eV": 3.2}, "plasmonic_quality_−ε1/ε2_at_633_nm": 1.2, "colour_CIELAB": {"L*": 90, "a*": 0, "b*": 4, "C*": 4}, "sunlight_absorbed_by_an_opaque_piece_percent": 22, "daylight_through_a_10_nm_film_percent": 22, "width_of_hyperbolic_range_eV": 0.0, "absorption_of_a_small_sphere_in_water_um2_per_um3": {"400 to 700 nm": 13, "700 to 1350 nm": 2.6}, "mean_interband_ε2_from_800_to_2500_nm": 46}, "structure": {"cell": {"a": 4.834, "c": 7.504}, "sites": [["Ca", "1a", 0, 0, 0], ["Ag", "1b", 0, 0, 0.5], ["In", "1c", 0.5, 0.5, 0], ["In", "4i", 0, 0.5, 0.2919]], "relaxed_in": "r²SCAN", "starting_structure": "a calculated one from the Alexandria database"}, "ground_state": {"method": "r²SCAN", "program": "dft", "energy_above_hull_meV_per_atom": 26, "magnetic_order": "none"}, "notes_on_the_results": {"notes": ["The free electrons' plasma energy is 6.55 eV (6.9 across c and 5.7 along c). The plasmon is given for light polarised across c, where the crystal conducts best. With the transitions between bands, the lowest plasmon lies at 11.30 eV, where that polarisation's ε₁ rises through zero and ε₂, with the free electrons' part, is 0.37.", "For light polarised across c, the ε₂ of the transitions between bands is already over 1 at 0.3 eV, the lowest energy that is looked at, so no onset is given. A clear window, in which it stays under 1 just above the plasmon, is looked for only where the plasmon lies under 5 eV.", "The absorption of a small sphere of it in water has no strong, clear peak between 0.5 and 5 eV, but rises to 142 μm² per μm³ by 5 eV. The sphere's plasmon needs ε₁ near −3.5 and a small ε₂."]}, "run_times": {"this_property": ["r²SCAN single point with independent-particle optics (7 atoms, 384 k-points, 192-point k-mesh for the optics, 103 bands, k·p interpolation between the k-points): 60 s on 4 vCPUs (AMD EPYC)."]}}